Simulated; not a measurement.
{"formula": "C8H10O4", "space_group": "P2_1/c", "property": "spin–orbit splittings at the band edges", "method": {"name": "r²SCAN with spin–orbit coupling", "program": "dft", "known_error": "In our tests on 11 semiconductors with no atom heavier than tellurium, r²SCAN's split-off energies were typically 5% under the measured ones (in Carrier and Wei, arXiv:cond-mat/0403409), while its gaps are usually too narrow, and its spin splittings have had only one test against measurement (Sakano et al., arXiv:1205.3005)."}, "notes": ["The bands, and so the gap, were made self-consistent with spin–orbit coupling, with no atom moved.", "The crystal has an inversion, which with time reversal keeps every level twofold, so no band's spins are split.", "The remaining notes are on the crystal's structure and ground state.", "In a crystal of molecules, the gap in r²SCAN+rVV10 was typically 35 to 45% narrower than by G₀W₀ in our tests."], "caution": "The crystal's structure or ground state is in some doubt; see the notes after the results.", "structure": {"cell": {"a": 3.637, "b": 8.041, "c": 12.985, "beta": 98.8}, "sites": [["C", "4e", -0.0011, 0.0107, 0.4451], ["C", "4e", 0.1278, 0.1419, 0.395], ["C", "4e", 0.1132, 0.1383, 0.2794], ["C", "4e", 0.2923, 0.2039, 0.944], ["H", "4e", 0.0437, 0.7446, 0.257], ["H", "4e", 0.1147, 0.0908, 0.6045], ["H", "4e", -0.0163, 0.4752, 0.7458], ["H", "4e", 0.3791, 0.0651, 0.0648], ["H", "4e", 0.3916, 0.1485, 0.2585], ["O", "4e", 0.2577, 0.1754, 0.0417], ["O", "4e", 0.4509, 0.1051, 0.8922]], "relaxed_in": "r²SCAN+rVV10", "starting_structure": "a measured one from the Crystallography Open Database"}, "values": {"r²SCAN_gap_without_the_coupling_eV": 2.19, "r²SCAN_gap_with_the_coupling_eV": 2.19, "valence_top_at": "Γ", "conduction_bottom_at": "Γ", "valence_spin_splitting_meV": 0, "valence_spin_splitting_coefficient_α_eV_Å": 0, "conduction_spin_splitting_meV": 0, "conduction_spin_splitting_coefficient_α_eV_Å": 0}, "ground_state": {"method": "r²SCAN+rVV10", "program": "dft", "energy_above_hull_meV_per_atom": 173, "magnetic_order": "none"}, "notes_on_the_results": {"notes": ["Without the coupling, neither edge is a threefold level that lies clear of the other bands, so no split-off energy is given.", "The remaining notes are on the crystal's structure and ground state.", "Its volume ends 9% smaller and its cell's a ends 7% shorter than in the measured structure from which it began. The calculation leaves out thermal and zero-point expansion."]}, "run_times": {"this_property": ["r²SCAN single point, 2 runs (44 atoms): 5 s (120 k-points) and 8 s (36 k-points) on 16 vCPUs.", "r²SCAN single point with band energies, 2 runs (44 atoms, 36 k-points): 6 s (bands at 7 k-points) and 7 s (bands at 107 k-points) on 16 vCPUs.", "r²SCAN+SOC single point with band energies (44 atoms, 36 k-points, with a search for the band edges over many further k-points): 7 s on 16 vCPUs (AMD EPYC).", "Together these used 8.8 vCPU-minutes."]}}